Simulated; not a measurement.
{"formula": "Ca2SnBi6", "space_group": "C2/m", "property": "orbital make-up of the electronic states", "method": {"name": "r²SCAN+rVV10, with Löwdin's projections of the states", "program": "our DFT code", "known_error": "In our tests on 61 crystals, our DFT code and VASP agreed within 0.05 eV on a centre and 1 point on a share nine times in ten, but another choice of orbitals often changes a share by 10 to 60% of itself, and typically moves a centre by 0.1 eV, or by 0.3 for an early metal's d and 0.7 for a metal's p."}, "notes": ["Our DFT code projects the states on free atoms' orbitals, made orthogonal by Löwdin's method, and our own script averages over energy, so counts and shares are approximate.", "A shell's centre is the mean energy of the middle 80% of its filled states, over all its element's atoms, and its marks are the means around their 10% and 90% points. Its count includes its share of the bonds, so a formally empty shell has one too.", "Energies are from the Fermi level, and states are counted down to −17 eV. A shell may have gaps between its marks, so its centre is a mean and needn't be a level. Weight in a distant band can pull a mark far out, and the centre too.", "Densities of states are of both spins, and are converged to about 5%, except beside narrow peaks and in dips. Those at the Fermi level are averaged over about 0.1 eV, so beside a steep edge they take in its tail.", "The rest of the states lies in shells that aren't named, such as most elements' outer s, or in no orbital, as between the atoms. Most metals' empty p shells aren't projected on, so their neighbours' counts and shares take in part of that weight.", "The empty d shell of Ca is projected on for the shares, and not for the counts.", "The d shell of Ca is wide enough to take in part of the neighbours' states, so its weight at the Fermi level can be too high.", "These states are calculated without spin–orbit coupling, which would split Bi 6p and Sn 5p."], "structure": {"cell": {"a": 16.894, "b": 4.337, "c": 8.698, "beta": 119.29}, "sites": [["Ca", "4i", 0.4402, 0, 0.6679], ["Sn", "2a", 0, 0, 0], ["Bi", "4i", 0.0955, 0, 0.6514], ["Bi", "4i", 0.2136, 0, 0.3167], ["Bi", "4i", 0.3458, 0, 0.9832]], "relaxed_in": "r²SCAN+rVV10", "starting_structure": "a calculated one from the Alexandria database"}, "values": {"filled_shells": {"Sn 5s": {"electrons_per_atom": 1.8, "centre_eV": -6.8, "lower_mark_eV": -8.5, "upper_mark_eV": -1.9}, "Sn 5p": {"electrons_per_atom": 2.7, "centre_eV": -2.55, "lower_mark_eV": null, "upper_mark_eV": -0.7}, "Bi 6s": {"electrons_per_atom": 1.9, "centre_eV": -10.75, "lower_mark_eV": -12.4, "upper_mark_eV": -6.5}, "Bi 6p": {"electrons_per_atom": 3.4, "centre_eV": -2.4, "lower_mark_eV": -5.9, "upper_mark_eV": -0.6}}, "states_at_the_fermi_level_per_eV_per_atom": 0.39, "mean_states_per_eV_per_atom_in_ranges_from_the_fermi_level": {"−1.5 to 0 eV": 0.61, "−0.3 to 0 eV": 0.44, "0 to 0.3 eV": 0.37, "0 to 1.5 eV": 0.5}, "shares_at_the_fermi_level_percent": {"Bi 6p": 68, "Ca 3d": 15, "Sn 5p": 8, "Bi 6s": 4, "Sn 5s": 3, "the rest": 3}, "states_at_the_fermi_level_per_eV_per_atom_of_its_element": {"Ca 3d": 0.26, "Sn 5s": 0.097, "Sn 5p": 0.27, "Bi 6s": 0.024, "Bi 6p": 0.4}}, "ground_state": {"method": "r²SCAN+rVV10", "program": "our DFT code", "energy_above_hull_meV_per_atom": 103, "magnetic_order": "none"}, "notes_on_the_results": {"notes": ["Part of Sn 5p lies far down, among the s bands, which pull its lower mark down to −7.5 eV, so that isn't given as a value.", "Within 1.5 eV of the Fermi level the density of states, per eV and atom and averaged over about 0.1 eV, is highest (0.76) at −1.15 eV. Within 1.5 eV of the Fermi level it is lowest (0.33) at +0.35 eV."]}, "run_times": {"this_property": ["Our DFT code, r²SCAN+rVV10 single point with density of states, 2 runs (9 atoms, 405 k-points, 2,304-point k-mesh for the density of states): 65 to 84 s each on 16 vCPUs (AMD EPYC).", "Of these, the runs added for the analysis of the shells (methods run: r²SCAN+rVV10) used 22 vCPU-minutes.", "Of these, the runs added for the analysis of the Fermi level (methods run: r²SCAN+rVV10) used 17 vCPU-minutes.", "A calculation may also rest on runs that weren't added for it."]}}